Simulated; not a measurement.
{"formula": "FeNi15Ge4", "space_group": "P4/mmm", "property": "Bader charges", "method": {"name": "r²SCAN, with Bader's analysis of the density", "program": "our DFT code", "known_error": "In our tests on over 100 crystals, our DFT code's and VASP's mean charges of an element differed by 0.01 e in the median, and by about 0.3 e at most, in perchlorates, where our DFT code's match a calculation with all the electrons."}, "notes": ["Sites are numbered by element in the order of the structure's list, and are given only where an element's atoms differ by 0.05 e or more.", "A Bader charge is not an oxidation state: in a salt it's usually smaller, and in an alloy it also counts how the atoms share the space.", "Our own script averages the atoms' charges, and gives any maximum of the density on a bond between two like atoms of a non-metal or metalloid to those atoms.", "Electrons between the atoms, as in an electride, count as an atom's unless the density has a maximum there.", "The remaining notes are on the crystal's structure and ground state.", "r²SCAN puts the magnetic metals Cr, Fe and Co too low in energy beside many of their compounds, so one that has been made can seem unstable, most of all where that element is among its competing phases.", "r²SCAN can give a metal moments that are too large, or that the real one lacks, and can choose the wrong order."], "caution": "The crystal's structure or ground state is in some doubt; see the notes after the results.", "values": {"mean_charges_e": {"Fe": 0.55, "Ni": -0.09, "Ge": 0.21}, "charges_of_unlike_sites_e": {"Ni1": -0.15, "Ni2": -0.07, "Ni3": -0.08, "Ni4": -0.07, "Ni5": -0.12, "Ni6": -0.07}, "mean_basin_volumes_Å3": {"Fe": 10.0, "Ni": 10.7, "Ge": 12.4}}, "structure": {"cell": {"a": 3.533, "c": 17.628}, "sites": [["Fe", "1a", 0, 0, 0], ["Ni", "1c", 0.5, 0.5, 0], ["Ni", "2e", 0, 0.5, 0.5], ["Ni", "2h", 0.5, 0.5, 0.1997], ["Ni", "2h", 0.5, 0.5, 0.3998], ["Ni", "4i", 0, 0.5, 0.0982], ["Ni", "4i", 0, 0.5, 0.2995], ["Ge", "2g", 0, 0, 0.1995], ["Ge", "2g", 0, 0, 0.3998]], "relaxed_in": "r²SCAN", "starting_structure": "a calculated one from the Alexandria database"}, "ground_state": {"method": "r²SCAN", "program": "our DFT code", "energy_above_hull_meV_per_atom": 7, "magnetic_order": "ferromagnetic", "kind_of_order_is_decided_in_this_method": false}, "notes_on_the_results": {"notes": ["The remaining notes are on the crystal's structure and ground state.", "The magnetic order is undecided, since the lowest states are too close to rank with confidence."]}, "run_times": {"this_property": ["Our DFT code, r²SCAN single point with Bader charges (20 atoms, 968 k-points, spin-polarised): 9.6 min on 16 vCPUs (Intel Xeon)."]}}